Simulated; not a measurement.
{"formula": "BaC2", "space_group": "C2/c", "property": "electronic permittivity and Born charges", "method": {"name": "HSE06 perturbation theory, with the ions held, on the structure from r²SCAN", "program": "dft", "known_error": "In our tests of HSE06 on 19 crystals without moments, the electronic permittivity was typically 2% from the measured one, and at worst 35% too low."}, "notes": ["The indices and the reflectance, at normal incidence, hold well below the gap and above the vibrations, and the polarisability is by Clausius and Mossotti's relation. A single permittivity is a mean over directions, and the single index and the reflectance follow from the mean electronic permittivity. The principal indices are listed lowest first, and the birefringence is their spread.", "Tensors have x along a and y in the plane of a and b, and a Born tensor is that of the atom at its site's listed position, with a row for each direction of the field.", "The structure's stability wasn't tested in HSE06.", "The remaining notes are on the crystal's structure and ground state.", "The gap in r²SCAN is typically 20 to 30% too narrow, by our tests."], "structure": {"cell": {"a": 7.572, "b": 4.78, "c": 8.185, "beta": 108.81}, "sites": [["Ba", "4e", 0, 0.1864, 0.25], ["C", "8f", 0.2323, 0.3495, 0.9472]], "relaxed_in": "r²SCAN", "starting_structure": "a calculated one from the Materials Project"}, "values": {"electronic_permittivity": 3.28, "refractive_index": 1.81, "principal_refractive_indices": [1.764, 1.83, 1.837], "birefringence": 0.074, "reflectance_below_the_gap": 0.083, "electronic_polarisability_Å3_per_formula_unit": 7.22, "electronic_permittivity_tensor": [[3.12, 0, -0.05], [0, 3.38, 0], [-0.05, 0, 3.33]], "born_charges_e": [{"site": "Ba", "mean": 2.49, "tensor": [[2.51, 0, 0.04], [0, 2.48, 0], [-0.01, 0, 2.47]]}, {"site": "C", "mean": -1.24, "tensor": [[-1.26, 0.03, -0.02], [0, -1.24, -0.1], [0, 0, -1.23]]}]}, "ground_state": {"method": "r²SCAN", "program": "dft", "energy_above_hull_meV_per_atom": 44, "magnetic_order": "none"}, "run_times": {"this_property": ["HSE06 single point (6 atoms, 36 k-points): 7 s on 16 vCPUs (AMD EPYC).", "HSE06 DFPT permittivity and Born charges with their ground state (6 atoms, 36 k-points, further k-points of its own for the field's response): 24 s on 16 vCPUs (AMD EPYC).", "Together these used 8.3 vCPU-minutes."]}}